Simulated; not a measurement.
{"property": "formation energy and charge levels of a defect in a 2D semiconductor or insulator", "host": "monolayer h-BN (honeycomb)", "formula": "BN", "defect": "an adatom of Be", "symbol": "Be_ad", "series": ["Adatoms on monolayer h-BN, with what is put in changing", "Monolayers with Be as an adatom, with the host changing"], "method": "Plane-wave PAW DFT in our DFT code, on a free-standing monolayer that repeats only in its plane, with no symmetry and no vibrations. r²SCAN+rVV10 made 75 rough relaxations in a cell of 50 sites at one k-point, from different sites, remade bonds, random moves and net spins, and from the lowest neutral shapes among 120 relaxations in a learned potential. The search had no starts from the learned potential PET-MAD. In 3,051 other cases its starts gave a neutral form over 0.1 eV (4% of a typical gap) below the other first starts' in 1.0%, and such a form of another defect in 2.4%. That test covered only neutral states. r²SCAN+rVV10 relaxed the lowest few at each charge in the main cell of 162 sites at Γ, and HSE06, which has no dispersion here, relaxed the lowest few of those, and each charge's shape at the next. r²SCAN+rVV10 also tried HSE06's lowest. rev-vdW-DF2 relaxed only r²SCAN+rVV10's lowest, or failing that HSE06's. Each of these three functionals has its own lattice, which is held. Forces were brought under 0.025 eV/Å. The charges from −2 to +2 were tried. The screened hybrid is a single point on HSE06's structure. It is r²SCAN with a share of exact exchange that follows the sheet's calculated screening, from 18% at short range to 100% at long range. Spin–orbit coupling is only in the values that name it, which are single points with any moment along the normal. Each listed charge's lowest state in the main cell was tested by our DFT code's search for lower electronic states. A charged cell is corrected to a lone defect by our own form of the dielectric-slab correction (after Komsa and others, Phys. Rev. X 4, 031044), with r²SCAN+rVV10's static polarisabilities and the far atoms' potentials.", "lab_check_and_known_error": "This kind missed its lab check for levels, sites and ionisation energies, and passed it for the type of doping. The levels were measured by tunnelling in Mo and W dichalcogenides on substrates, while these sheets are free, and are themselves uncertain by 0.1 to 0.35 eV. With spin–orbit shifts added, HSE06's one-electron levels missed 21 measured depths by 0.30 eV on average (14% of the gap, against a mark of 10%), mostly by being shallower, and ordered 87% of clearly different pairs rightly. Its charge transition levels missed 12 by 0.29 eV (15%), the screened hybrid's by 0.27 (14%), and both ordered only 55% rightly. HSE06 had the measured type of doping in 24 of 26 cases, and the site, shape or spin in 10 of 14, some of them measured on thicker crystals, and two hosts' ionisation energies missed by 3% on average. Before doubtful measurements were set aside those were 25 of 29, 10 of 15 and, for three hosts, 6%. No formation energy was checked against a measurement. In r²SCAN+rVV10, and mostly in Mo and W dichalcogenides, a cell about twice as large moved formation energies and levels by 0.02 eV on average (under 1% of the mean energy or gap), though a shallow carrier's can move by 0.2. In that functional VASP repeated 49 formation energies to 0.02 eV on average (0.7% of their mean size), and 99 levels to under 0.01 eV (0.3% of the gap). In 59 cases from across this kind, a search with three times the starts found an HSE06 state that was over 0.1 eV lower (4% of a typical gap) at 10 of 195 charges, by up to 0.85 eV, though at none in a Mo or W dichalcogenide.", "definitions": "A defect counts as named while its guests stay near their sites and no other atom leaves its own by most of a bond. Other defects of the same atoms, such as swaps, weren't searched in full. Charge transition levels are thermodynamic, between the lowest shapes and spins found at each charge, and include the weakly screened energy of charging a sheet in vacuum. Of the band gaps, only the screened hybrid's and G₀W₀'s have that energy too, so a level just beyond another method's edge (a negative depth) can be inside a free sheet's gap. The screened hybrid's depths can be a few tenths of an eV too large, as its gap is mostly wider than G₀W₀'s and lacks spin–orbit coupling. A substrate or a dielectric would narrow the gap, and make donors and acceptors shallower. A carrier spreads over the cell if its mean weight on the outer half of the atoms is over 60% of that on all. A charge that is only such a carrier isn't counted, and a method that doesn't hold a charge has no value for its levels. A defect that is positive at mid-gap acts as a donor, and one that is negative as an acceptor, while a neutral one may still be a deep trap. There two charges are given where a level lies within 0.1 eV, and a neutral defect's spread carrier counts as given up. The screening length is 2π times the in-plane polarisability. One-electron levels are Kohn–Sham eigenvalues above that method's valence band, aligned by the far atoms with no charge correction. They're among the ten bands on either side of the last filled one, less those that spread over the cell. Without spin or spin–orbit coupling each holds two electrons. HSE06's solid reservoirs have r²SCAN+rVV10's cells, which are scaled to its own minimum unless they hold layers, chains or molecules. In a limit that is rich in one of the host's elements, the monolayer sets the other's, and no further compound is considered. A method in which the monolayer is unstable against its elements has no such limits. Heights count from the bent sheet, and nearest atoms are in Å from the defect's middle, with z along the normal. Moments are Hirshfeld's. A small v is a vacancy.", "notes": ["The bottom of this sheet's conduction band is a weakly bound state near the vacuum level, so depths from it are less sure.", "Be_ad(0) has its shortest bond at 3.58 Å in r²SCAN+rVV10, which has dispersion, against HSE06's 3.92.", "At the charge -1, HSE06 didn't hold a further electron at the defect.", "At the charge -2, HSE06 didn't hold a further electron at the defect.", "In the screened hybrid the charge +2 is stable over less than 0.15 eV, which is within the method's error."], "host_values": {"lattice_constants_Å": {"HSE06": [2.495], "r²SCAN+rVV10": [2.499], "rev-vdW-DF2": [2.509]}, "bonds_in_HSE06_Å": {"B–N": [1.44]}, "band_gap_eV": {"HSE06": 5.67, "screened hybrid": 7.72, "r²SCAN+rVV10": 5.21, "rev-vdW-DF2": 4.36, "r²SCAN+rVV10 with spin–orbit coupling": 5.21, "G₀W₀ from r²SCAN, on HSE06's structure": 7.34}, "valence_band_from_the_vacuum_eV": {"HSE06": -6.57, "screened hybrid": -7.85, "r²SCAN+rVV10": -6.04, "rev-vdW-DF2": -5.97, "r²SCAN+rVV10 with spin–orbit coupling": -6.04}, "static_screening_length_in_r²SCAN+rVV10_Å": 8.6, "formation_energy_eV_per_formula_unit": {"HSE06": -2.67, "r²SCAN+rVV10": -2.69, "rev-vdW-DF2": -2.55}}, "formation_energy_when_neutral_eV": {"from hcp Be": {"HSE06": 3.67, "r²SCAN+rVV10": 3.76, "rev-vdW-DF2": 3.49}}, "energy_released_as_the_free_neutral_atom_joins_the_sheet_eV": {"HSE06": 0.02, "r²SCAN+rVV10": 0.12, "rev-vdW-DF2": 0.13}, "charge_with_the_Fermi_level_at_mid_gap": {"HSE06": "0", "screened hybrid": "0", "r²SCAN+rVV10": "0", "rev-vdW-DF2": "0"}, "charges_stable_within_the_gap": {"HSE06": [1, 0], "screened hybrid": [2, 1, 0]}, "charge_transition_levels": [{"transition": "(+2/+1)", "from_the_vacuum_eV": {"HSE06": -7.58, "screened hybrid": -7.73, "r²SCAN+rVV10": -7.64, "rev-vdW-DF2": -7.68, "r²SCAN+rVV10 with spin–orbit coupling": -7.64}, "above_the_valence_band_eV": {"HSE06": -1.01, "screened hybrid": 0.12, "r²SCAN+rVV10": -1.6, "rev-vdW-DF2": -1.71, "r²SCAN+rVV10 with spin–orbit coupling": -1.6}, "below_the_conduction_band_eV": {"HSE06": 6.68, "screened hybrid": 7.6, "r²SCAN+rVV10": 6.81, "rev-vdW-DF2": 6.07, "r²SCAN+rVV10 with spin–orbit coupling": 6.81}}, {"transition": "(+1/0)", "from_the_vacuum_eV": {"HSE06": -4.9, "screened hybrid": -4.85, "r²SCAN+rVV10": -4.73, "rev-vdW-DF2": -5.1, "r²SCAN+rVV10 with spin–orbit coupling": -4.73}, "above_the_valence_band_eV": {"HSE06": 1.67, "screened hybrid": 3.0, "r²SCAN+rVV10": 1.31, "rev-vdW-DF2": 0.87, "r²SCAN+rVV10 with spin–orbit coupling": 1.31}, "below_the_conduction_band_eV": {"HSE06": 4.0, "screened hybrid": 4.72, "r²SCAN+rVV10": 3.9, "rev-vdW-DF2": 3.49, "r²SCAN+rVV10 with spin–orbit coupling": 3.9}}], "agreement_of_the_methods": "HSE06, r²SCAN+rVV10 and rev-vdW-DF2 agree on the sign of the formation energy from the elements, and span 0.27 eV, or 7% of the largest. HSE06, screened hybrid, r²SCAN+rVV10 and rev-vdW-DF2 agree on its charge at mid-gap. From the vacuum, the 4 functionals' (+2/+1) levels span 0.15 eV, or 3% of HSE06's gap. From the vacuum, the 4 functionals' (+1/0) levels span 0.37 eV, or 7% of HSE06's gap.", "states": [{"charge": 2, "method": "HSE06", "net_spin_μB": 0, "structure": "One Be lies 1.09 Å from the sheet's middle plane, in a hollow, with 3 N at 1.70 Å and 3 B at 1.94 Å. The sheet bends by 0.2 Å across the cell.", "Bader_charges_e": ["Be +1.73"], "one_electron_levels_in_the_gap_eV": {"HSE06": ["1.55: empty, 75% on Be, 14% on N, 11% on B", "3.75 (×2): empty, 61% on B, 31% on N, 8% on Be", "4.63: empty, 62% on B, 35% on N", "4.99 (×2): empty, 74% on B, 24% on N", "5.17: empty, 65% on B, 30% on N, 5% on Be", "5.40 (×2): empty, 43% on B, 39% on N, 17% on Be"], "r²SCAN+rVV10 with spin–orbit coupling": ["1.03 (×2): empty", "2.99 (×4): empty", "3.92 (×2): empty", "4.25 (×4): empty", "4.50 (×2): empty", "4.85 (×4): empty", "4.92 (×2): empty"]}, "charge_correction_eV": 3.66, "nearest_atoms": ["Be 0.00 0.00 1.25", "N 1.22 0.71 0.29", "N 0.00 -1.42 0.30", "N -1.23 0.71 0.30", "B 0.00 1.52 0.05", "B 1.32 -0.76 0.05", "B -1.32 -0.76 0.05"]}, {"charge": 1, "method": "HSE06", "net_spin_μB": 1, "structure": "One Be lies 1.41 Å from the sheet's middle plane, in a hollow, with 3 N at 1.94 Å and 3 B at 2.10 Å.", "largest_moments_μB": ["Be 0.77"], "Bader_charges_e": ["Be +0.97"], "one_electron_levels_in_the_gap_eV": {"HSE06": ["1.17: up, filled, 83% on Be, 10% on N, 6% on B", "4.68 (×2): up, empty, 55% on B, 29% on N, 16% on Be", "5.41: up, empty, 66% on B, 30% on N", "5.65 (×2): up, empty, 72% on B, 24% on N", "4.19: down, empty, 64% on Be, 18% on B, 18% on N", "4.85 (×2): down, empty, 63% on B, 28% on N, 8% on Be", "5.43: down, empty, 67% on B, 29% on N"], "r²SCAN+rVV10 with spin–orbit coupling": ["0.91: filled", "3.52: empty", "3.89 (×2): empty", "4.10 (×2): empty", "4.67 (×2): empty", "4.91 (×4): empty", "5.12 (×2): empty", "5.16: empty"]}, "charge_correction_eV": 0.87, "nearest_atoms": ["Be 0.00 0.00 1.41", "N -1.22 0.70 0.08", "N 1.23 0.70 0.08", "N 0.01 -1.42 0.08", "B 0.01 1.48 -0.08", "B -1.28 -0.75 -0.07", "B 1.29 -0.75 -0.07"], "next_states_found": [{"higher_by_eV": {"HSE06": 0.16}, "net_spin_μB": 1, "structure": "One Be lies 1.86 Å from the sheet's middle plane, in line with a site of N along the normal, with 1 N at 1.62 Å. The sheet bends by 0.3 Å across the cell."}, {"higher_by_eV": {"HSE06": 0.19}, "net_spin_μB": 1, "structure": "One Be lies 1.73 Å from the sheet's middle plane, leaning from its nearest atom, with 1 N at 1.67 Å. The sheet bends by 0.2 Å across the cell."}]}, {"charge": 0, "method": "HSE06", "net_spin_μB": 0, "structure": "One Be lies 3.68 Å from the sheet's middle plane, in a hollow, with 1 N at 3.92 Å and 3 B at 3.92, 3.95 and 3.99 Å. No covalent bond's length joins the Be to the sheet.", "Bader_charges_e": ["Be +0.02"], "one_electron_levels_in_the_gap_eV": {"HSE06": ["0.53: filled, 96% on Be", "4.98 (×2): empty, 87% on Be, 7% on N, 6% on B", "5.04: empty, 83% on Be, 9% on N, 8% on B"], "r²SCAN+rVV10 with spin–orbit coupling": ["0.46 (×2): filled", "4.25 (×4): empty", "4.40 (×2): empty"]}, "nearest_atoms": ["Be 0.00 0.00 3.70", "N 1.13 0.69 0.01", "B 1.13 -0.75 0.02", "B -0.12 1.41 0.02", "N -0.12 -1.47 0.03", "N -1.36 0.69 0.03", "B -1.36 -0.75 0.03"]}], "run_times": ["r²SCAN+rVV10 single point in our DFT code (50 atoms): 9 s on 4 vCPUs (AMD EPYC).", "r²SCAN+rVV10 rough relaxations of the search, up to eight in turn, in our DFT code, 16 runs (51 atoms): 18 to 2,297 s each on 4 vCPUs (AMD EPYC 9755).", "relaxations with a learned potential, and not DFT (51 atoms): 10 s on one shared H100.", "r²SCAN+rVV10 single point in our DFT code, 5 runs (162 to 163 atoms): 28 to 141 s each on 16 vCPUs (AMD EPYC, AMD EPYC 9755).", "r²SCAN+rVV10 relaxation in our DFT code, 9 runs (163 atoms): 161 to 8,211 s each on 16 vCPUs (AMD EPYC 9755).", "HSE06 single point in our DFT code (162 atoms): 16 s on one H200.", "HSE06 relaxation in our DFT code, 11 runs (163 atoms): 16 to 160 s each on one H100.", "HSE06 search for a lower electronic state in our DFT code, 3 runs (163 atoms): 27 to 40 s each on one H100.", "r²SCAN+rVV10 search for a lower electronic state in our DFT code, 3 runs (163 atoms): 217 to 460 s each on 16 vCPUs (AMD EPYC 9755).", "screened hybrid single point in our DFT code (162 atoms): 33 s on one H200.", "screened hybrid single point with a search for a lower electronic state in our DFT code, 3 runs (163 atoms): 36 to 74 s each on one H100.", "rev-vdW-DF2 single point in our DFT code (162 atoms): 27 s on 16 vCPUs (AMD EPYC).", "rev-vdW-DF2 relaxation with a search for a lower electronic state in our DFT code, 3 runs (163 atoms): 81 to 357 s each on 16 vCPUs (AMD EPYC 9755).", "r²SCAN+rVV10 spin–orbit single point in our DFT code (162 atoms): 14 s on one H200.", "r²SCAN+rVV10 spin–orbit single point with a search for a lower electronic state in our DFT code, 3 runs (163 atoms): 12 to 30 s each on one H100."]}